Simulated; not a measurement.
{"formula": "Mg2Si", "space_group": "Fm-3m", "property": "the optical frequencies, with the atoms that move in each", "method": {"name": "lattice dynamics at Γ, starting from the crystal as relaxed in vdW-DF2", "program": "VASP 6.6.1", "run_in": "vdW-DF2", "as_run": ["VASP calculated the vibrations at Γ from displacements in vdW-DF2, for the relaxed crystal."], "in_general": "The harmonic frequencies at the zone centre of the primitive cell are calculated in the ground state's own method and magnetic order, for a metal or an insulator. They leave out the longitudinal shift, anharmonicity and the rest of the zone, so they can't show that a crystal is stable. Against 15 or more crystals' measurements, r²SCAN's and HSE06's highest frequency was typically 2 or 3% off, more if soft. Our DFT code gives the force constants, or VASP the forces on displaced atoms, from which our own scripts take them. The scripts impose the crystal's symmetry and the acoustic sum rule, and find the modes."}, "notes": ["VASP calculated the vibrations at Γ from displacements in vdW-DF2, for the relaxed crystal."], "structure": {"cell": {"a": 6.408}, "sites": [["Mg", "8c", 0.25, 0.25, 0.25], ["Si", "4a", 0, 0, 0]], "relaxed_in": "vdW-DF2", "starting_structure": "a measured one from the Crystallography Open Database"}, "values": {"lowest_optical_vibration_at_Γ_in_cm⁻¹": 240, "highest_vibration_at_Γ_without_the_longitudinal_shift_in_cm⁻¹": 246}, "notes_on_the_results": {"notes": ["Optical vibrations at Γ in cm⁻¹, each with the element that has the largest share of its kinetic energy: 240 (×3, 100% Mg), 246 (×3, 63% Si). In a polar crystal these are the transverse frequencies.", "Each element's frequency in cm⁻¹, if one of its atoms moved in every primitive cell, all in step, with the other atoms held, as a root mean square over sites and directions: Mg 200 and Si 196. The root mean square of all the frequencies at Γ, with the three acoustic ones as zero, is 198 cm⁻¹."]}, "run_times": {"this_calculation": ["VASP, vdW-DF2 forces in one displaced cell for Γ phonons, 2 runs (3 atoms, 6×6×6 k-mesh): 20 to 32 s each on 16 vCPUs (AMD EPYC)."]}}